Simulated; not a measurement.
{"formula": "Hf3Pd4Al", "space_group": "P4/mmm", "property": "plasma frequency and Fermi velocity", "method": {"name": "r²SCAN", "program": "The DFT code and BoltzTraP2 26.3.1", "known_error": "In our tests on 28 metals, its plasma frequencies missed the measured ones by 13% in the median and were mostly too high, most of all in the magnets Fe and FeSn, at 1.7 and 2.6 times the measured."}, "notes": ["BoltzTraP2 interpolated the bands from 84 irreducible k-points. The sums over the Fermi surface are at 300 K, without spin–orbit coupling. The plasma frequency is Drude's, unscreened. All electrons are taken to have one mean free path λ, which isn't calculated. Correlations that make electrons heavier are left out.", "These are the figures of the magnetic order that is given, and can change much with that order."], "caution": "The crystal's structure or ground state is in some doubt; see the notes after the results.", "values": {"plasma_frequency_eV": 4.76, "rms_fermi_velocity_1e5_m_per_s": 4.82, "resistivity_times_mean_free_path_1e-16_ohm_m2": 11.1, "lowest_plasma_frequency_eV": 2.9, "highest_plasma_frequency_eV": 5.46, "resistivity_times_mean_free_path_along_best_axis_1e-16_ohm_m2": 8.42, "resistivity_times_mean_free_path_along_worst_axis_1e-16_ohm_m2": 30.1}, "structure": {"cell": {"a": 4.37, "c": 7.163}, "sites": [["Hf", "1a", 0, 0, 0], ["Hf", "1b", 0, 0, 0.5], ["Hf", "1c", 0.5, 0.5, 0], ["Pd", "4i", 0, 0.5, 0.2718], ["Al", "1d", 0.5, 0.5, 0.5]], "relaxed_in": "r²SCAN", "starting_structure": "a calculated one from the Alexandria database"}, "ground_state": {"method": "r²SCAN", "program": "dft", "energy_above_hull_meV_per_atom": 86, "magnetic_order": "antiferromagnetic", "kind_of_order_is_decided_in_this_method": false}, "notes_on_the_results": {"notes": ["The plasma frequency is 5.46 eV in the ab plane and 2.90 along c, with a root mean square of 4.76. On their own k-mesh, these sums have 0.64 states per eV and atom at the Fermi level.", "The resistivity times λ is 8.42 × 10⁻¹⁶ Ω m² in the ab plane and 30.1 along c, with a harmonic mean of 11.1.", "The remaining notes are on the crystal's structure and ground state.", "The magnetic order is undecided, since the lowest states are too close to rank with confidence. DFT often gives a metal weak moments that the real one lacks, so this one's may not be real."]}, "run_times": {"this_property": ["r²SCAN single point with band energies, 3 runs (16 atoms, 324 k-points, spin-polarised): from 18 s (bands at 40 k-points) to 1.8 min (bands at 320 k-points) on 16 vCPUs, summing to 3.2 min.", "BoltzTraP2, band interpolation and Boltzmann transport, 2 runs (16 atoms, 28 bands): 6 s (84 irreducible k-points) and 9 s (40 irreducible k-points) on 4 vCPUs (AMD EPYC).", "Together these used 53 vCPU-minutes."]}}